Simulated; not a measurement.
{"formula": "InSn5", "space_group": "P-1", "property": "Mössbauer parameters", "of": {"nucleus": "119Sn"}, "method": {"name": "r²SCAN", "program": "dft", "known_error": "In our tests its isomer shifts missed 27 measured ones by 0.12 mm/s on average, and its splittings were typically a quarter off, and too large for tin(II)."}, "notes": ["The parameters are for atoms at rest. Velocities are for the γ ray of 23.87 keV. The splitting has the sign of eQVzz, for the excited level's tabulated quadrupole moment Q of −132 mb (Stone, IAEA, INDC(NDS)-0833, 2021). A site's number counts its element's sites in the structure's order.", "The isomer shift is against CaSnO₃ or SnO₂, from the density at the nucleus by a straight line that is fitted to the measured shifts of 27 sites. How well it ranks similar crystals hasn't been tested.", "Spin–orbit coupling is left out, which can move the gradients at and beside In and Sn. In our tests it moved some heavy elements' by next to nothing, and Bi's in Bi₂Se₃ by over half.", "The remaining notes are on the crystal's structure and ground state.", "r²SCAN puts grey tin, the reference for Sn, about 0.1 eV per atom too far below white tin, the metal (against the real difference in Mehl et al., arXiv:2010.07168). So a metal's formation energy can be about 0.1 eV too high for each Sn atom, as our fit to measured intermetallics also finds, with a wide scatter. That changes its energy above the hull only where elemental Sn is a competing phase."], "caution": "The crystal's structure or ground state is in some doubt; see the notes after the results.", "values": {"sites": {"Sn1": {"isomer_shift_mm_per_s": 2.59, "quadrupole_splitting_mm_per_s": 0.59, "Vzz_1e21_V_per_m2": -7.07, "asymmetry": 0.15, "Vzz_axis": "towards a neighbouring Sn"}, "Sn2": {"isomer_shift_mm_per_s": 2.55, "quadrupole_splitting_mm_per_s": 0.9, "Vzz_1e21_V_per_m2": -10.9, "asymmetry": 0.09, "Vzz_axis": "along its bonds to In and Sn"}, "Sn3": {"isomer_shift_mm_per_s": 2.52, "quadrupole_splitting_mm_per_s": 0.64, "Vzz_1e21_V_per_m2": -7.68, "asymmetry": 0.27, "Vzz_axis": "towards a neighbouring Sn"}}, "mean_isomer_shift_mm_per_s": 2.55}, "structure": {"cell": {"a": 3.232, "b": 8.227, "c": 6.868, "alpha": 111.54, "beta": 103.93, "gamma": 90.57}, "sites": [["In", "1d", 0.5, 0, 0], ["Sn", "1c", 0, 0.5, 0], ["Sn", "2i", 0.3342, 0.166, 0.6676], ["Sn", "2i", 0.8282, 0.6674, 0.6633]], "relaxed_in": "r²SCAN", "starting_structure": "a calculated one from the Alexandria database"}, "ground_state": {"method": "r²SCAN", "program": "dft", "energy_above_hull_meV_per_atom": 104, "magnetic_order": "none"}, "notes_on_the_results": {"notes": ["By Löwdin's projections, Sn1's valence shell holds 1.58 s and 2.38 p electrons, of which the p orbital along the axis of Vzz holds 0.84 electrons, and the two across it 0.77 each on average; Sn2's valence shell holds 1.54 s and 2.42 p electrons, of which the p orbital along the axis of Vzz holds 0.88 electrons, and the two across it 0.77 each on average; Sn3's valence shell holds 1.53 s and 2.42 p electrons, of which the p orbital along the axis of Vzz holds 0.85 electrons, and the two across it 0.78 each on average. These counts move charge from anions to cations, so they compare only between sites with like neighbours, and to about 0.03 electron. In our tests an imbalance of under 0.2 electron followed the gradient poorly. In a few test crystals an s electron was worth about +3.6 mm/s of shift, and a p electron −0.4.", "The remaining notes are on the crystal's structure and ground state.", "The crystal's relaxation moved far from the starting structure."]}, "run_times": {"this_property": ["r²SCAN single point with electric field gradients, 2 runs (6 atoms): 21 s (1,400 k-points) and 37 s (2,808 k-points) on 16 vCPUs.", "r²SCAN single point (6 atoms, 546 k-points): 16 s on 16 vCPUs (AMD EPYC).", "Together these used 20 vCPU-minutes."]}}